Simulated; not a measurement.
{"property": "adsorption energy", "adsorbate": "PhSH", "adsorbate_name": "benzenethiol", "adsorbate_formula": "C6H6S", "surface": "Ru(0001), with a full layer of H in fcc hollows", "series": ["Adsorption of H2S and the thiols, RSH, on Ru(0001), with a full layer of H in fcc hollows, changing the group R", "Adsorption of substituted benzenes on Ru(0001), with a full layer of H in fcc hollows, changing the substituent", "Adsorption of PhSH on Ru(0001), changing how the surface is ended"], "definition": "The energy of the slab with one adsorbate, less those of the relaxed clean slab and the free adsorbate, so that a negative one means binding. It has no zero-point, thermal or spin–orbit term.", "method": "Plane-wave PAW DFT, with a dipole correction and Gaussian smearing of 0.2 eV, extrapolated to none. r²SCAN+rVV10 relaxed the slabs at a cutoff of 570 eV with a shifted 2×2 mesh, and their energies are single points with a shifted 3×3 mesh. rev-vdW-DF2 and vdW-DF2 each relaxed the lowest structure and its references again, with no search of its own (so a looser form may be lower in it) and with the slab scaled to its own lattice, at 510 eV (570 for vdW-DF2). The free adsorbate is in a box, at Γ with 0.01 eV of smearing, relaxed from a conformer that the learned potential OrbMol chose. The DFT code's cutoffs are the middle of a smooth edge, and its single points have its search for lower electronic states. The slab's runs have no spin.", "slab": "The slab was cut from the bulk crystal, with 4 atomic layers. The lowest 2 are held at the bulk's places. Its cell has 64 Ru and 16 H, and one adsorbate on one side, which is 0.99 per nm².", "search": "The learned potential PET-MAD with D3 and another learned potential proposed poses from 240 starts and 60 further moves. DFT took a few steps in 10 trials, and went on to relax 4. The search was for the whole molecule, and didn't look for its reactions, whose products may lie much lower. Starts were put in contact, so a barrier may lie between the gas and a structure here.", "known_errors": "This sort of face wasn't checked against measurements. On others r²SCAN+rVV10 mostly bound small adsorbates too strongly, with mean errors of 23% for atoms, radicals and CO on bare metals, 31% for other molecules there and 41% on bare conducting compounds. Against the RPA on its own structures, on Cu, Ru, Mo and TiN, r²SCAN+rVV10 bound molecules more strongly by 0.42 eV on average (44%, in 38 cases), and atoms and radicals by 0.45 eV (12%, in 17). rev-vdW-DF2 did so by 21% and 13%. In 70 random cases, two searches that were at least as thorough as this one differed by over 0.05 eV in five (by up to 1.2 eV, or about 50%), and in a sixth only one of them found a minimum with the molecule whole. So a lower structure is missed in a few per cent or more. In 25 cases, 1.3 to 2 times the area moved the energy by 0.02 eV on average (1%), and 0.19 at most. On ten metallic faces two more held layers moved CO's and O's energies by 0.06 eV on average (2%), and by 0.13 at most.", "adsorption_energy_eV": {"r²SCAN+rVV10": -0.77, "rev-vdW-DF2": -0.65, "vdW-DF2": -0.58}, "agreement": "The 3 functionals agree on the sign. They span 0.19 eV, or 25% of r²SCAN+rVV10's value.", "log10_of_the_desorption_rate_per_s": {"about": "Only an estimate, which takes the binding energy for the barrier. Its prefactor of 1e16 per second is assumed, and could be off by two or three powers of ten. Each 0.1 eV of error in the energy is about another, and r²SCAN+rVV10 mostly binds too strongly, so the true rate is probably higher, and may lie outside the range. A reaction may come first.", "150 °C": {"r²SCAN+rVV10": 7, "range_over_the_functionals": [7, 9]}, "300 °C": {"r²SCAN+rVV10": 9, "range_over_the_functionals": [9, 11]}}, "in_r²SCAN+rVV10": {"geometry": {"about": "A bond here is a distance within 0.4 Å of the sum of two covalent radii, or 0.3 Å with H.", "binding": "No atom of it is within bonding distance of the surface, and it has no ordinary hydrogen bond.", "pair_that_comes_nearest_to_a_bond_ang": {"adsorbate S to surface Ru": 3.59}, "height_of_its_lowest_S_over_the_outermost_Ru_ang": 3.6, "largest_move_in_the_slab_but_for_H_ang": {"Ru": 0.01}, "shortest_distance_to_its_periodic_images_ang": 5.24}, "parts_of_the_energy_eV": {"straining_the_slab": 0.01, "straining_the_adsorbate": 0.0, "between_its_periodic_images_without_the_slab": 0.0, "joining_the_two_in_those_shapes": -0.78}, "rVV10's_term_within_the_whole_eV": -0.55, "bader_charges_e": {"net_on_the_adsorbate's_atoms": 0.08}, "dipole_of_the_free_adsorbate_debye": 1.03, "work_function_clean_and_covered_eV": [5.08, 4.7], "d_band_centre_of_the_clean_site_from_the_fermi_level_eV": {"Ru": -1.82}, "other_relaxed_structures": [{"binding": "No atom of it is within bonding distance of the surface, and it has no ordinary hydrogen bond.", "energy_from_the_same_zero_eV": -0.73}], "structure": {"about": "In Å, from the slab's nearest atom, with z along the outward normal.", "cell_ang": [[10.788, 0.0, 0.0], [-5.394, 9.343, 0.0], [0.0, 0.0, 28.0]], "adsorbate": ["S 1.33 0.81 2.58", "C 1.35 -0.95 2.65", "C 0.19 -1.72 2.65", "C 0.28 -3.11 2.69", "C 1.52 -3.73 2.73", "C 2.68 -2.96 2.72", "C 2.60 -1.57 2.68", "H 0.00 0.95 2.42", "H -0.79 -1.24 2.62", "H -0.63 -3.70 2.68", "H 1.59 -4.81 2.74", "H 3.65 -3.43 2.73", "H 3.50 -0.98 2.66"], "nearest_atoms_of_the_slab": ["H 0.00 0.00 0.00", "H -1.33 -2.33 0.01", "H 0.02 -4.67 0.01", "H 2.76 0.00 0.00", "H 4.09 -2.33 0.01", "H 2.74 -4.67 0.01", "H 1.38 -2.32 0.00", "H 1.38 2.40 0.00", "H -1.31 2.34 0.02", "H 5.42 0.01 0.02", "H -2.66 0.01 0.02", "H 5.42 -4.66 0.02", "H -2.66 -4.66 0.02", "H 1.38 -6.99 0.02", "Ru 1.38 0.79 -1.01", "Ru 0.03 -1.54 -1.02", "Ru -1.32 0.79 -1.02", "Ru 2.73 -1.54 -1.02", "Ru 1.38 -3.88 -1.02", "Ru -1.32 -3.88 -1.02", "Ru 4.07 -3.88 -1.03"]}}, "as_the_other_functionals_relaxed_it": {"rev-vdW-DF2": {"lattice_longer_by_percent": 0.5, "distance_from_its_S_to_Ru_ang": 3.59}, "vdW-DF2": {"lattice_longer_by_percent": 3.6, "distance_from_its_S_to_Ru_ang": 3.91}}, "orbital_levels_from_the_vacuum_eV": {"about": "An empty level within 1.2 eV of the vacuum is left out.", "r²SCAN+rVV10": {"free_adsorbate": {"highest_filled": -5.56}}}, "runs_below": "They are those on the slab with its adsorbate, and any that ran out of memory. The references' had like inputs, and are left out with their warnings. The first steps were stopped after six on purpose, which the DFT code can call a failure.", "run_times": ["relaxations with a learned potential, and not DFT (93 atoms): 27 s on one shared H100.", "search for poses with the learned potential PET-MAD-S 1.6.0 and D3 (93 atoms): 1,276 s on 16 vCPUs (AMD EPYC).", "r²SCAN+rVV10 first steps from several poses in the DFT code, 3 runs (93 atoms): 619 to 1,250 s each on 8 vCPUs (AMD EPYC, Intel Xeon).", "r²SCAN+rVV10 relaxation, 4 runs (93 atoms): 92 to 1,636 s each on 8 vCPUs (AMD EPYC, Intel Xeon).", "r²SCAN+rVV10 single point, 3 runs (93 atoms): 332 to 447 s each on 8 vCPUs (AMD EPYC).", "rev-vdW-DF2 relaxation (93 atoms): 606 s on 8 vCPUs (AMD EPYC).", "rev-vdW-DF2 single point (93 atoms): 228 s on 8 vCPUs (Intel Xeon).", "vdW-DF2 relaxation (93 atoms): 1,615 s on 8 vCPUs (Intel Xeon).", "vdW-DF2 single point (93 atoms): 154 s on 8 vCPUs (AMD EPYC)."]}